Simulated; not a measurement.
{"formula": "Nb3Co5", "space_group": "Cmmm", "property": "plasma frequency and Fermi velocity", "method": {"name": "r²SCAN", "program": "The DFT code and BoltzTraP2 26.3.1", "known_error": "In our tests on 28 metals, its plasma frequencies missed the measured ones by 13% in the median and were mostly too high, most of all in the magnets Fe and FeSn, at 1.7 and 2.6 times the measured."}, "notes": ["BoltzTraP2 interpolated the bands from 324 irreducible k-points. The sums over the Fermi surface are at 300 K, without spin–orbit coupling. The plasma frequency is Drude's, unscreened. All electrons are taken to have one mean free path λ, which isn't calculated. Correlations that make electrons heavier are left out.", "These are the figures of the magnetic order that is given, and can change much with that order.", "The remaining notes are on the crystal's structure and ground state.", "r²SCAN puts the magnetic metals Cr, Fe and Co too low in energy beside many of their compounds, so one that has been made can seem unstable, most of all where that element is among its competing phases.", "r²SCAN can give a metal moments that are too large, or that the real one lacks, and can choose the wrong order."], "caution": "The crystal's structure or ground state is in some doubt; see the notes after the results.", "structure": {"cell": {"a": 6.392, "b": 7.974, "c": 4.251}, "sites": [["Nb", "2a", 0, 0, 0], ["Nb", "4j", 0, 0.2905, 0.5], ["Co", "2b", 0.5, 0, 0], ["Co", "4e", 0.25, 0.25, 0], ["Co", "4h", 0.2084, 0, 0.5]], "relaxed_in": "r²SCAN", "starting_structure": "a guess, made by putting other elements into a known structure and scaling its cell"}, "values": {"plasma_frequency_eV": 2.96, "rms_fermi_velocity_1e5_m_per_s": 2.99, "resistivity_times_mean_free_path_1e-16_ohm_m2": 17.5, "lowest_plasma_frequency_eV": 2.8, "highest_plasma_frequency_eV": 3.24, "resistivity_times_mean_free_path_along_best_axis_1e-16_ohm_m2": 14.6, "resistivity_times_mean_free_path_along_worst_axis_1e-16_ohm_m2": 19.6, "spin_polarisation_of_current_percent": 25}, "ground_state": {"method": "r²SCAN", "program": "dft", "energy_above_hull_meV_per_atom": 65, "magnetic_order": "ferrimagnetic", "kind_of_order_is_decided_in_this_method": false}, "notes_on_the_results": {"notes": ["The plasma frequency is 3.24 eV along b, 2.82 along c and 2.80 along a, with a root mean square of 2.96.", "The resistivity times λ is 14.6 × 10⁻¹⁶ Ω m² along b, 19.2 along a and 19.6 along c, with a harmonic mean of 17.5.", "The mean plasma frequency is 2.34 eV for the majority spin and 1.81 eV for the minority spin, which add in squares. In these sums the two spins have 0.33 and 0.17 states per eV and atom, with root-mean-square velocities of 2.92 and 3.13 × 10⁵ m/s. With one relaxation time, the current's spin polarisation is 25%, in favour of the majority spin.", "The remaining notes are on the crystal's structure and ground state.", "The crystal's relaxation moved far from the starting structure.", "The magnetic order is undecided, since the lowest states are too close to rank with confidence.", "In its magnetic order, a distortion shifts atoms by up to 0.04 Å, which is averaged out in the structure that is given."]}, "run_times": {"this_property": ["r²SCAN single point with band energies, 3 runs (8 atoms, 768 k-points, spin-polarised): from 16 s (bands at 115 k-points) to 50 s (bands at 320 k-points) on 16 vCPUs (AMD EPYC), summing to 1.8 min.", "BoltzTraP2, band interpolation and Boltzmann transport, 2 runs (8 atoms, 14 bands): 6 s (115 irreducible k-points) and 6 s (324 irreducible k-points) on 4 vCPUs (AMD EPYC).", "Together these used 29 vCPU-minutes."]}}